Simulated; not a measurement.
{"series": "dissociative adsorption, as the site changes (reaction: Zn(CH₃)₂(g) → ZnCH₃* + CH₃*; crystal: GaAs; face: (110); cover of the other sites: none)", "what_changes": "the site", "about": "These values are gathered from the members' own records, and the series may have further members that aren't given here. A pair of members is compared in the methods that have both. The methods disagree on it if two put it in opposite orders, each by more than any stated margin, and it's otherwise too close to tell if one is within that margin. Signs are counted likewise. A percentage is null where the mean size is within the margin. Agreement between methods doesn't show that they're right.", "quantities": [{"quantity": "the barrier from the lowest earlier minimum on the surface to the saddle, in eV", "methods_and_checks": ["Plane-wave PAW DFT on slabs in the DFT code, with no zero-point terms. A learned potential proposed the structures, r²SCAN+rVV10 converged them, and any other method is a single point on those. This sort of step missed our check against measurements. Against 3 measured activation energies of hydrides' and HCl's sticking on Si(001) and Ge(001), with zero-point terms added and the lowest of our mechanisms for each, r²SCAN+rVV10 was off by 0.33 eV on average (98% of their mean size), and too low in each. On the same structures the error was 0.26 eV (77%) in HSE06-D3(BJ), 0.21 eV (62%) in rev-vdW-DF2, 0.19 eV (57%) in RPBE. An apparent activation energy of sticking is only a rough measure of the saddle's energy from the gas. RPBE has no dispersion term, so can put a state that dispersion binds, as it does a large adsorbed molecule, far too high. The methods' agreement is therefore also counted without it."], "members": [{"member": "at two bonded surface atoms (bare Ga and bare As)", "note": "Its own record lists a doubt.", "r²SCAN+rVV10": 0.01, "HSE06-D3(BJ)": 0.0, "rev-vdW-DF2": 0.06, "RPBE": 0.06, "ωB97M-V": 0.02}, {"member": "at two top atoms that face each other across a trough (bare Ga and bare As)", "r²SCAN+rVV10": 0.04, "HSE06-D3(BJ)": 0.03, "rev-vdW-DF2": 0.09, "RPBE": 0.09, "ωB97M-V": 0.1}], "agreement": {"margin": 0.03, "all methods but RPBE": {"on_each_member's_sign": {"agree": 0, "disagree": 0, "too_close_to_tell": 2}, "on_each_pair's_order": {"agree": 0, "disagree": 0, "too_close_to_tell": 1}}, "all methods": {"on_each_member's_sign": {"agree": 0, "disagree": 0, "too_close_to_tell": 2}, "on_each_pair's_order": {"agree": 0, "disagree": 0, "too_close_to_tell": 1}}, "HSE06-D3(BJ) against r²SCAN+rVV10": {"on_each_member's_sign": {"agree": 0, "disagree": 0, "too_close_to_tell": 2}, "on_each_pair's_order": {"agree": 0, "disagree": 0, "too_close_to_tell": 1}, "mean_difference": -0.01, "mean_absolute_difference_as_percent_of_the_mean_size": null, "mean_absolute_difference_in_changes_between_members_as_percent_of_their_mean_size": null}, "rev-vdW-DF2 against r²SCAN+rVV10": {"on_each_member's_sign": {"agree": 1, "disagree": 0, "too_close_to_tell": 1}, "on_each_pair's_order": {"agree": 0, "disagree": 0, "too_close_to_tell": 1}, "mean_difference": 0.05, "mean_absolute_difference_as_percent_of_the_mean_size": null, "mean_absolute_difference_in_changes_between_members_as_percent_of_their_mean_size": null}, "ωB97M-V against r²SCAN+rVV10": {"on_each_member's_sign": {"agree": 1, "disagree": 0, "too_close_to_tell": 1}, "on_each_pair's_order": {"agree": 0, "disagree": 0, "too_close_to_tell": 1}, "mean_difference": 0.035, "mean_absolute_difference_as_percent_of_the_mean_size": null, "mean_absolute_difference_in_changes_between_members_as_percent_of_their_mean_size": null}, "RPBE against r²SCAN+rVV10": {"on_each_member's_sign": {"agree": 1, "disagree": 0, "too_close_to_tell": 1}, "on_each_pair's_order": {"agree": 0, "disagree": 0, "too_close_to_tell": 1}, "mean_difference": 0.05, "mean_absolute_difference_as_percent_of_the_mean_size": null, "mean_absolute_difference_in_changes_between_members_as_percent_of_their_mean_size": null}}}, {"quantity": "the largest rise on the whole way from the reactants to the products, any desorption included, in eV", "methods_and_checks": ["Plane-wave PAW DFT on slabs in the DFT code, with no zero-point terms. A learned potential proposed the structures, r²SCAN+rVV10 converged them, and any other method is a single point on those. This sort of step missed our check against measurements. Against 3 measured activation energies of hydrides' and HCl's sticking on Si(001) and Ge(001), with zero-point terms added and the lowest of our mechanisms for each, r²SCAN+rVV10 was off by 0.33 eV on average (98% of their mean size), and too low in each. On the same structures the error was 0.26 eV (77%) in HSE06-D3(BJ), 0.21 eV (62%) in rev-vdW-DF2, 0.19 eV (57%) in RPBE. An apparent activation energy of sticking is only a rough measure of the saddle's energy from the gas. RPBE has no dispersion term, so can put a state that dispersion binds, as it does a large adsorbed molecule, far too high. The methods' agreement is therefore also counted without it."], "members": [{"member": "at two bonded surface atoms (bare Ga and bare As)", "note": "Its own record lists a doubt.", "r²SCAN+rVV10": 0.01, "HSE06-D3(BJ)": 0.0, "rev-vdW-DF2": 0.06, "RPBE": 0.44, "ωB97M-V": 0.02}, {"member": "at two top atoms that face each other across a trough (bare Ga and bare As)", "r²SCAN+rVV10": 0.04, "HSE06-D3(BJ)": 0.03, "rev-vdW-DF2": 0.09, "RPBE": 0.33, "ωB97M-V": 0.1}], "agreement": {"margin": 0.03, "all methods but RPBE": {"on_each_member's_sign": {"agree": 0, "disagree": 0, "too_close_to_tell": 2}, "on_each_pair's_order": {"agree": 0, "disagree": 0, "too_close_to_tell": 1}}, "all methods": {"on_each_member's_sign": {"agree": 0, "disagree": 0, "too_close_to_tell": 2}, "on_each_pair's_order": {"agree": 0, "disagree": 1}}, "HSE06-D3(BJ) against r²SCAN+rVV10": {"on_each_member's_sign": {"agree": 0, "disagree": 0, "too_close_to_tell": 2}, "on_each_pair's_order": {"agree": 0, "disagree": 0, "too_close_to_tell": 1}, "mean_difference": -0.01, "mean_absolute_difference_as_percent_of_the_mean_size": null, "mean_absolute_difference_in_changes_between_members_as_percent_of_their_mean_size": null}, "rev-vdW-DF2 against r²SCAN+rVV10": {"on_each_member's_sign": {"agree": 1, "disagree": 0, "too_close_to_tell": 1}, "on_each_pair's_order": {"agree": 0, "disagree": 0, "too_close_to_tell": 1}, "mean_difference": 0.05, "mean_absolute_difference_as_percent_of_the_mean_size": null, "mean_absolute_difference_in_changes_between_members_as_percent_of_their_mean_size": null}, "ωB97M-V against r²SCAN+rVV10": {"on_each_member's_sign": {"agree": 1, "disagree": 0, "too_close_to_tell": 1}, "on_each_pair's_order": {"agree": 0, "disagree": 0, "too_close_to_tell": 1}, "mean_difference": 0.035, "mean_absolute_difference_as_percent_of_the_mean_size": null, "mean_absolute_difference_in_changes_between_members_as_percent_of_their_mean_size": null}, "RPBE against r²SCAN+rVV10": {"on_each_member's_sign": {"agree": 1, "disagree": 0, "too_close_to_tell": 1}, "on_each_pair's_order": {"agree": 0, "disagree": 0, "too_close_to_tell": 1}, "mean_difference": 0.36, "mean_absolute_difference_as_percent_of_the_mean_size": null, "mean_absolute_difference_in_changes_between_members_as_percent_of_their_mean_size": null}}}, {"quantity": "the saddle's energy from the gas, in eV", "methods_and_checks": ["Plane-wave PAW DFT on slabs in the DFT code, with no zero-point terms. A learned potential proposed the structures, r²SCAN+rVV10 converged them, and any other method is a single point on those. This sort of step missed our check against measurements. Against 3 measured activation energies of hydrides' and HCl's sticking on Si(001) and Ge(001), with zero-point terms added and the lowest of our mechanisms for each, r²SCAN+rVV10 was off by 0.33 eV on average (98% of their mean size), and too low in each. On the same structures the error was 0.26 eV (77%) in HSE06-D3(BJ), 0.21 eV (62%) in rev-vdW-DF2, 0.19 eV (57%) in RPBE. An apparent activation energy of sticking is only a rough measure of the saddle's energy from the gas. RPBE has no dispersion term, so can put a state that dispersion binds, as it does a large adsorbed molecule, far too high. The methods' agreement is therefore also counted without it."], "members": [{"member": "at two bonded surface atoms (bare Ga and bare As)", "note": "Its own record lists a doubt.", "r²SCAN+rVV10": -0.57, "HSE06-D3(BJ)": -0.67, "rev-vdW-DF2": -0.23, "RPBE": 0.44, "ωB97M-V": -0.48}, {"member": "at two top atoms that face each other across a trough (bare Ga and bare As)", "r²SCAN+rVV10": -0.68, "HSE06-D3(BJ)": -0.79, "rev-vdW-DF2": -0.38, "RPBE": 0.33, "ωB97M-V": -0.58}], "agreement": {"margin": 0.03, "all methods but RPBE": {"on_each_member's_sign": {"agree": 2, "disagree": 0}, "on_each_pair's_order": {"agree": 1, "disagree": 0}}, "all methods": {"on_each_member's_sign": {"agree": 0, "disagree": 2}, "on_each_pair's_order": {"agree": 1, "disagree": 0}}, "HSE06-D3(BJ) against r²SCAN+rVV10": {"on_each_member's_sign": {"agree": 2, "disagree": 0}, "on_each_pair's_order": {"agree": 1, "disagree": 0}, "mean_difference": -0.105, "mean_absolute_difference_as_percent_of_the_mean_size": 16.8, "mean_absolute_difference_in_changes_between_members_as_percent_of_their_mean_size": 9.1}, "rev-vdW-DF2 against r²SCAN+rVV10": {"on_each_member's_sign": {"agree": 2, "disagree": 0}, "on_each_pair's_order": {"agree": 1, "disagree": 0}, "mean_difference": 0.32, "mean_absolute_difference_as_percent_of_the_mean_size": 51.2, "mean_absolute_difference_in_changes_between_members_as_percent_of_their_mean_size": 36.4}, "ωB97M-V against r²SCAN+rVV10": {"on_each_member's_sign": {"agree": 2, "disagree": 0}, "on_each_pair's_order": {"agree": 1, "disagree": 0}, "mean_difference": 0.095, "mean_absolute_difference_as_percent_of_the_mean_size": 15.2, "mean_absolute_difference_in_changes_between_members_as_percent_of_their_mean_size": 9.1}, "RPBE against r²SCAN+rVV10": {"on_each_member's_sign": {"agree": 0, "disagree": 2}, "on_each_pair's_order": {"agree": 1, "disagree": 0}, "mean_difference": 1.01, "mean_absolute_difference_as_percent_of_the_mean_size": 161.6, "mean_absolute_difference_in_changes_between_members_as_percent_of_their_mean_size": 0.0}}}, {"quantity": "the adsorption energy, in eV", "methods_and_checks": ["Plane-wave PAW DFT on slabs in the DFT code, with no zero-point terms. A learned potential proposed the structures, r²SCAN+rVV10 converged them, and any other method is a single point on those. This sort of step missed our check against measurements. Against 3 measured activation energies of hydrides' and HCl's sticking on Si(001) and Ge(001), with zero-point terms added and the lowest of our mechanisms for each, r²SCAN+rVV10 was off by 0.33 eV on average (98% of their mean size), and too low in each. On the same structures the error was 0.26 eV (77%) in HSE06-D3(BJ), 0.21 eV (62%) in rev-vdW-DF2, 0.19 eV (57%) in RPBE. An apparent activation energy of sticking is only a rough measure of the saddle's energy from the gas. RPBE has no dispersion term, so can put a state that dispersion binds, as it does a large adsorbed molecule, far too high. The methods' agreement is therefore also counted without it."], "members": [{"member": "at two bonded surface atoms (bare Ga and bare As)", "note": "Its own record lists a doubt.", "r²SCAN+rVV10": -0.58, "HSE06-D3(BJ)": -0.66, "rev-vdW-DF2": -0.28, "RPBE": 0.38, "ωB97M-V": -0.5}, {"member": "at two top atoms that face each other across a trough (bare Ga and bare As)", "r²SCAN+rVV10": -0.72, "HSE06-D3(BJ)": -0.82, "rev-vdW-DF2": -0.47, "RPBE": 0.24, "ωB97M-V": -0.68}], "agreement": {"margin": 0.03, "all methods but RPBE": {"on_each_member's_sign": {"agree": 2, "disagree": 0}, "on_each_pair's_order": {"agree": 1, "disagree": 0}}, "all methods": {"on_each_member's_sign": {"agree": 0, "disagree": 2}, "on_each_pair's_order": {"agree": 1, "disagree": 0}}, "HSE06-D3(BJ) against r²SCAN+rVV10": {"on_each_member's_sign": {"agree": 2, "disagree": 0}, "on_each_pair's_order": {"agree": 1, "disagree": 0}, "mean_difference": -0.09, "mean_absolute_difference_as_percent_of_the_mean_size": 13.8, "mean_absolute_difference_in_changes_between_members_as_percent_of_their_mean_size": 14.3}, "rev-vdW-DF2 against r²SCAN+rVV10": {"on_each_member's_sign": {"agree": 2, "disagree": 0}, "on_each_pair's_order": {"agree": 1, "disagree": 0}, "mean_difference": 0.275, "mean_absolute_difference_as_percent_of_the_mean_size": 42.3, "mean_absolute_difference_in_changes_between_members_as_percent_of_their_mean_size": 35.7}, "ωB97M-V against r²SCAN+rVV10": {"on_each_member's_sign": {"agree": 2, "disagree": 0}, "on_each_pair's_order": {"agree": 1, "disagree": 0}, "mean_difference": 0.06, "mean_absolute_difference_as_percent_of_the_mean_size": 9.2, "mean_absolute_difference_in_changes_between_members_as_percent_of_their_mean_size": 28.6}, "RPBE against r²SCAN+rVV10": {"on_each_member's_sign": {"agree": 0, "disagree": 2}, "on_each_pair's_order": {"agree": 1, "disagree": 0}, "mean_difference": 0.96, "mean_absolute_difference_as_percent_of_the_mean_size": 147.7, "mean_absolute_difference_in_changes_between_members_as_percent_of_their_mean_size": 0.0}}}, {"quantity": "the reaction energy, in eV", "methods_and_checks": ["Plane-wave PAW DFT on slabs in the DFT code, with no zero-point terms. A learned potential proposed the structures, r²SCAN+rVV10 converged them, and any other method is a single point on those. This sort of step missed our check against measurements. Against 3 measured activation energies of hydrides' and HCl's sticking on Si(001) and Ge(001), with zero-point terms added and the lowest of our mechanisms for each, r²SCAN+rVV10 was off by 0.33 eV on average (98% of their mean size), and too low in each. On the same structures the error was 0.26 eV (77%) in HSE06-D3(BJ), 0.21 eV (62%) in rev-vdW-DF2, 0.19 eV (57%) in RPBE. An apparent activation energy of sticking is only a rough measure of the saddle's energy from the gas. RPBE has no dispersion term, so can put a state that dispersion binds, as it does a large adsorbed molecule, far too high. The methods' agreement is therefore also counted without it."], "members": [{"member": "at two bonded surface atoms (bare Ga and bare As)", "note": "Its own record lists a doubt.", "r²SCAN+rVV10": -1.38, "HSE06-D3(BJ)": -1.57, "rev-vdW-DF2": -1.08, "RPBE": -0.33, "ωB97M-V": -1.42}, {"member": "at two top atoms that face each other across a trough (bare Ga and bare As)", "note": "In RPBE another of its products lies lower.", "r²SCAN+rVV10": -1.05, "HSE06-D3(BJ)": -1.19, "rev-vdW-DF2": -0.75, "RPBE": 0.11, "ωB97M-V": -1.05}], "agreement": {"margin": 0.03, "all methods but RPBE": {"on_each_member's_sign": {"agree": 2, "disagree": 0}, "on_each_pair's_order": {"agree": 1, "disagree": 0}}, "all methods": {"on_each_member's_sign": {"agree": 1, "disagree": 1}, "on_each_pair's_order": {"agree": 1, "disagree": 0}}, "HSE06-D3(BJ) against r²SCAN+rVV10": {"on_each_member's_sign": {"agree": 2, "disagree": 0}, "on_each_pair's_order": {"agree": 1, "disagree": 0}, "mean_difference": -0.165, "mean_absolute_difference_as_percent_of_the_mean_size": 13.6, "mean_absolute_difference_in_changes_between_members_as_percent_of_their_mean_size": 15.2}, "rev-vdW-DF2 against r²SCAN+rVV10": {"on_each_member's_sign": {"agree": 2, "disagree": 0}, "on_each_pair's_order": {"agree": 1, "disagree": 0}, "mean_difference": 0.3, "mean_absolute_difference_as_percent_of_the_mean_size": 24.7, "mean_absolute_difference_in_changes_between_members_as_percent_of_their_mean_size": 0.0}, "ωB97M-V against r²SCAN+rVV10": {"on_each_member's_sign": {"agree": 2, "disagree": 0}, "on_each_pair's_order": {"agree": 1, "disagree": 0}, "mean_difference": -0.02, "mean_absolute_difference_as_percent_of_the_mean_size": 1.6, "mean_absolute_difference_in_changes_between_members_as_percent_of_their_mean_size": 12.1}, "RPBE against r²SCAN+rVV10": {"on_each_member's_sign": {"agree": 1, "disagree": 1}, "on_each_pair's_order": {"agree": 1, "disagree": 0}, "mean_difference": 1.1, "mean_absolute_difference_as_percent_of_the_mean_size": 90.9, "mean_absolute_difference_in_changes_between_members_as_percent_of_their_mean_size": 33.3}}}]}